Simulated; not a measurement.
{"formula": "Ag3InCl6", "space_group": "P2_1/c", "property": "relaxed structure and formation energy", "method": {"name": "r²SCAN", "program": "dft", "known_error": "On oxides and halides in our tests, it missed measured formation enthalpies by 0.07 eV per atom and volumes by 1% on average. Its competing phases and elements may have used any of our builds. Put on one zero, their energies agreed within 0.13 meV per atom in nine of ten, but about one magnetic run in fifty ended in another state."}, "notes": ["The hull is built from a list of measured and predicted phases of these elements, in the same method. Most of those were relaxed by a learned potential and then loosely by DFT, which in a few left the potential's cell as it was.", "In our tests the cohesive energies of 22 transition metals missed by 0.4 eV per atom on average, and a compound carries its elements' errors in proportion.", "A label such as Ag1 counts that element's sites, in the structure's order.", "The formation energy is relative to fcc Ag, tetragonal In and Cl₂ molecules.", "Our list of phases has no other structure of this formula, so none was compared.", "r²SCAN puts Cu's and Ag's filled d levels too high, so such a compound's gap is typically 1 to 2 eV too narrow, and can close."], "structure": {"cell": {"a": 6.681, "b": 6.87, "c": 12.05, "beta": 123.4}, "sites": [["Ag", "2a", 0, 0, 0], ["Ag", "4e", 0.2635, 0.0751, 0.7404], ["In", "2d", 0.5, 0, 0.5], ["Cl", "4e", 0.1331, 0.0753, 0.2677], ["Cl", "4e", 0.2467, 0.6737, 0.0648], ["Cl", "4e", 0.421, 0.187, 0.0808]], "relaxed_in": "r²SCAN", "before_relaxation": {"source": "a calculated one from the Alexandria database", "space_group": "P2_1/c", "cell": {"a": 6.895, "b": 6.79, "c": 12.321, "beta": 122.48}, "sites": [["Ag", "2a", 0, 0, 0], ["Ag", "4e", 0.2282, 0.0339, 0.7394], ["In", "2d", 0.5, 0, 0.5], ["Cl", "4e", 0.1563, 0.0946, 0.272], ["Cl", "4e", 0.2323, 0.6731, 0.0557], ["Cl", "4e", 0.4282, 0.1859, 0.0839]]}}, "values": {"formation_energy_eV_per_atom": -0.933, "energy_above_hull_meV_per_atom": 12, "cohesive_energy_eV_per_atom": 2.81, "band_gap_eV": 1.96, "gap_is_direct": false, "least_direct_gap_eV": 2.04, "density_g_per_cm3": 4.68, "volume_Å3_per_atom": 23.09, "magnetic_order": "none", "dimensions_of_bonding": 3, "is_polar": false, "nearest_neighbours_Å": {"In–Cl": 2.52, "Ag–Cl": 2.63}, "neighbours": {"Ag1": "6 Cl (2 at 2.63, 2 at 2.74 and 2 at 2.88 Å) [AgCl₆ octahedron, angles 84 to 96°]", "Ag2": "6 Cl at 2.64 to 3.28 Å [1 more Cl at 3.44 Å]", "In": "6 Cl (2 at 2.52, 2 at 2.53 and 2 at 2.56 Å) [InCl₆ octahedron]", "Cl1": "1 In at 2.56 Å and 3 Ag (1 at 2.64, 1 at 2.79 and 1 at 2.88 Å)", "Cl2": "1 In at 2.52 Å and 3 Ag (1 at 2.63, 1 at 2.67 and 1 at 3.28 Å)", "Cl3": "1 In at 2.53 Å and 3 Ag (1 at 2.71, 1 at 2.74 and 1 at 3.11 Å)"}, "shortest_distances_of_other_pairs_Å": {"Ag–Ag": 3.79, "Ag–In": 3.92}, "lowest_mixture_of_other_formulas": [{"formula": "AgCl", "space_group": "Fm-3m", "share_of_atoms": 0.6, "formation_energy_eV_per_atom": -0.642, "structure_is_from": "the Materials Project"}, {"formula": "InCl3", "space_group": "C2/m", "share_of_atoms": 0.4, "formation_energy_eV_per_atom": -1.399, "structure_is_by_analogy": true}], "energy_above_that_mixture_meV_per_atom": 12}, "notes_on_the_results": {"notes": ["DFT reaches this structure both by itself and after a learned potential has taken the relaxation's first steps. No distortion of lower symmetry was looked for, except any that an order of spins or orbitals brings, so the crystal may be unstable against one.", "Through its 6 Cl, Ag1 shares edges with 4 Ag, and corners with 4 Ag (Ag–Cl–Ag 101 to 122°) and 6 In. Through its 6 Cl, Ag2 shares edges with 4 Ag and 2 In, and corners with 4 Ag (Ag–Cl–Ag 101 to 135°) and 2 In. Through its 6 Cl, In shares edges with 4 Ag, and corners with 10 Ag.", "The relaxed crystal is itself among the listed phases, one from Alexandria.", "No moments survive from a start with parallel spins.", "The band gap is indirect, from the zone-boundary point k = (0.5, 0, 0) to Γ. The least direct gap lies at Γ. Here k is in the reciprocal axes of the conventional cell."]}, "run_times": {"relaxation_and_ground_state": ["The learned potential PET-MAD, first guess at the structure, which DFT may not use (20 atoms): 12 s on 4 vCPUs (AMD EPYC).", "r²SCAN single point, 2 runs (20 atoms, 24 k-points, spin-polarised): 46 to 48 s each on 4 vCPUs (Intel Xeon).", "r²SCAN single point (20 atoms, 90 k-points): 18 s on 16 vCPUs (Intel Xeon).", "r²SCAN relaxation, 2 runs (20 atoms, 6 steps): 17 s (24 k-points) and 21 s (18 k-points) on 16 vCPUs (Intel Xeon).", "r²SCAN single point with band energies, 2 runs (20 atoms, 24 k-points): 10 s (bands at 20 k-points) and 22 s (bands at 73 k-points) on 16 vCPUs (Intel Xeon).", "Together these used 31 vCPU-minutes."]}}